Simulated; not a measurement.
{"step": "NH3* + O* → NH2* + OH*", "face": "CsCl-type RuSi(110)", "about": "Part of a network of reactions for the thermal atomic layer deposition of RuSi on itself. The slab was cut from the crystal at rev-vdW-DF2's lattice (a = 2.931 Å), and is 6.3 Å thick, with its lowest 50% of atoms held and Ru and Si outermost. In rev-vdW-DF2 it had the lowest surface energy of 8 endings of 5 low-index faces that aren't polar, each in its smallest cell, at chemical potentials midway between those of the film's equilibria with its two neighbouring solids. In rev-vdW-DF2's tests of this slab with Cl, CO and an adatom, a finer k-mesh than the energies' moved an energy of adsorption by up to 0.03 eV (1.5%), a wider cell (where the site was the same) by 0.02 eV (1.1%), and more held layers by 0.04 eV (2.2%), where the percentages are of those energies' mean size. The film is taken to be this form of the crystal, though it may grow in another, or be amorphous.", "method": "Plane-wave PAW DFT in our DFT code. rev-vdW-DF2 made the structures and vibrations, from starts that learned potentials proposed, and r²SCAN+rVV10, optB88-vdW and RPBE are single points on those structures. optB88-vdW is close kin to rev-vdW-DF2, so their agreement shows little, and RPBE has no dispersion, so it binds large fragments too weakly. A star marks what is adsorbed. Each fragment is alone in its cell on a clean face, where a film that grows is crowded and rough. Energies are electronic, with no zero-point energy unless they say so. The slab is Ru32Si32, with its lowest 32 atoms held, in a cell of 0.97 nm² by 22.5 Å, with a dipole correction. Its k-mesh is 2×2 shifted for structures and 3×3 for energies, which are extrapolated from a Gaussian smearing of 0.2 eV. Each energy had a search for lower electronic states. rev-vdW-DF2's also tested for a magnet, and the other methods have spin only where it found one. Wavenumbers are with the slab held still, so by the reduced mass the stretch of a bond to one of its atoms is too low, by up to about half where that atom is much the lighter. Reactants and products are each at their lowest found, and apart, from runs that aren't among those timed here. Atoms count as bonded within 1.22 times the sum of their covalent radii plus 0.1 Å, and hollows of different stacking aren't told apart.", "search": "The learned potential PET-MAD began 18 scans and 40 guesses with the bonds half made, and refined the lowest, which it also tried at 24 other places. Another learned potential climbed from 32 copies of the lowest tops. DFT tried 2 of the lowest paths, and a lower one may exist. Moves between sites and conformers are taken to be faster than the step. One calculator jumped between all these structures, which is the likely cause of any warning on its trajectory's energy.", "known_errors": ["Against 15 barriers of small molecules on Ru, Rh, Ir and NiAl, derived from measurements (three are those of functionals that match molecular beams, one of them RPBE), the mean absolute error was 0.41 eV (46% of the mean size) in rev-vdW-DF2, 0.50 (55%) in r²SCAN+rVV10, 0.35 (39%) in optB88-vdW and 0.16 (18%) in RPBE. On average rev-vdW-DF2 put the 7 from the gas 0.56 eV (77%) too low, the 5 splittings on the surface 0.29 eV (31%) too low and the 3 recombinations 0.28 eV (22%) too high. In rev-vdW-DF2, 29 differences between them of over 0.2 eV (0.87 on average) were 58% off, and 86% had the right sign. So rev-vdW-DF2 missed our pass mark (0.2 eV and 25%, with differences under 50% off and 85% right in sign). RPBE met it. Trends between faces are barely tested. No measured case had a halogen, a precursor or a large ligand, or was on Mo or a silicide.", "A random 162 steps were searched again on PET-MAD alone, about three times as hard and from another seed. In rev-vdW-DF2 its top was over 0.1 eV lower (about 14% of a typical barrier) in 24, and that much higher in 11. Only 10 of the lower ones were converged saddles that lead to the products, and those were at most 0.5 eV lower.", "As a test of the program alone, VASP made r²SCAN+rVV10 single points on the same structures for 1099 steps of smaller fragments without spin. Its barriers differed from our DFT code's by a mean 0.004 eV (0.6% of their mean size), and by at most 0.03."], "outcome": "The top is a saddle that was converged on DFT's forces, with a negative curvature along its mode. DFT relaxations from its two sides gave the structures before and after it. Those could stop at 0.05 eV/Å, so either may be a shelf and no true minimum.", "top_above_the_reactants_eV": {"rev-vdW-DF2": 0.85, "r²SCAN+rVV10": 0.94, "optB88-vdW": 0.77, "RPBE": 0.78, "range": "0.17 eV, 20% of their mean size (0.17 eV without RPBE)"}, "reaction_energy_eV": {"rev-vdW-DF2": 0.51, "r²SCAN+rVV10": 0.68, "optB88-vdW": 0.35, "RPBE": 0.29, "range": "0.39 eV, 85% of their mean size (0.33 eV without RPBE)", "signs": "agree"}, "rates": {"about": "By transition-state theory, at kT/h over the highest in free energy of the top and the two sides, with no tunnelling, diffusion or count of equivalent paths. Where two fragments meet, a constant is per site, and is to be multiplied by both coverages. The adsorbate's atoms vibrate harmonically on a rigid slab, with imaginary modes and those under 50 cm⁻¹ raised to that, which understates the entropy of what is loosely bound.", "°C": [200, 300, 400], "forward": {"rev-vdW-DF2_zero_point_change_to_the_top_eV": -0.13, "rev-vdW-DF2_prefactor_over_the_top_at_300_°C_per_s": "5.6e+11", "log10_rate_constant_per_s": {"rev-vdW-DF2": [4.1, 5.4, 6.4], "r²SCAN+rVV10": [3.1, 4.6, 5.7], "optB88-vdW": [4.9, 6.1, 6.9], "RPBE": [4.8, 6.0, 6.9], "range": [1.8, 1.5, 1.2], "range_without_RPBE": [1.8, 1.5, 1.2]}}, "backward": {"rev-vdW-DF2_zero_point_change_to_the_top_eV": -0.08, "rev-vdW-DF2_prefactor_over_the_top_at_300_°C_per_s": "1.4e+12", "log10_rate_constant_per_s": {"rev-vdW-DF2": [9.5, 9.9, 10.2], "r²SCAN+rVV10": [10.2, 10.5, 10.7], "optB88-vdW": [8.5, 9.1, 9.6], "RPBE": [7.8, 8.5, 9.0], "range": [2.4, 2.0, 1.7], "range_without_RPBE": [1.7, 1.4, 1.1]}}}, "in_rev-vdW-DF2": {"apart": {"NH3*": "N to 1 Ru", "O*": "O to 2 Ru and 1 Si", "NH2*": "N to 1 Ru and 1 Si", "OH*": "O to 1 Si"}, "along_the_path": {"before": {"eV_against_the_top_on_the_structures_mesh": -0.53, "parting_N1–H2_Å": 1.03, "forming_H2–O5_Å": 2.17, "bonded": "N to 1 Si; O to 2 Ru and 1 Si"}, "top": {"eV_against_the_top_on_the_structures_mesh": 0.0, "parting_N1–H2_Å": 1.41, "forming_H2–O5_Å": 1.14, "bonded": "N to 1 Si; O to 1 Ru and 1 Si"}, "after": {"eV_against_the_top_on_the_structures_mesh": -0.04, "parting_N1–H2_Å": 1.66, "forming_H2–O5_Å": 1.03, "bonded": "N to 1 Si; O to 1 Ru and 1 Si"}}, "at_the_top": {"bonds_to_the_slab_Å": {"N1–Si(s)": [1.85], "O5–Si(s)": [1.71], "O5–Ru(s)": [2.29]}, "own_bonds_Å": {"N1–H3": 1.02, "N1–H4": 1.02, "H2–O5": 1.14}, "bader_charge_e": -1.46, "bader_charges_e": {"N1": -1.39, "H2": 0.56, "H3": 0.37, "H4": 0.37, "O5": -1.38}, "work_function_eV": {"clean": 5.14, "with_it": 4.53}, "d_band_centre_of_the_bonded_atoms_when_clean_eV": -1.33, "largest_move_of_a_slab_atom_Å": 0.5, "wavenumbers_cm-1": "473i 154 198 261 465 505 599 745 784 808 1344 1430 1511 3354 3447", "structure_Å": "N1 0.00 0.00 2.25; H2 0.44 1.31 1.97; H3 -0.89 0.02 2.77; H4 0.69 -0.53 2.79; O5 0.71 2.26 1.39; Si(s) -0.15 -0.50 0.48; Si(s) 1.72 1.89 0.06; Ru(s) -0.98 2.14 -0.14"}}, "run_times": ["a search for a fragment's poses with the learned potential PET-MAD (68 atoms): 48 s on 16 vCPUs (AMD EPYC).", "a search for a step's saddles with the learned potential PET-MAD (69 atoms): 612 s on 16 vCPUs (AMD EPYC).", "rev-vdW-DF2 search for a saddle and its ends in our DFT code, with the learned potential PET-MAD choosing the steps, 2 runs (69 atoms): 170 to 236 s each on 16 vCPUs (AMD EPYC).", "rev-vdW-DF2 relaxation of a slab in our DFT code (64 atoms): 22 s on 16 vCPUs (AMD EPYC).", "rev-vdW-DF2 single point on a slab in our DFT code, with a search for lower electronic states, 3 runs (64 to 69 atoms): 13 to 339 s each on 16 vCPUs (AMD EPYC).", "r²SCAN+rVV10 single point on a slab in our DFT code, with a search for lower electronic states, 2 runs (64 to 69 atoms): 57 to 102 s each on 16 vCPUs (AMD EPYC).", "optB88-vdW single point on a slab in our DFT code, with a search for lower electronic states, 2 runs (64 to 69 atoms): 25 to 37 s each on 16 vCPUs (AMD EPYC).", "RPBE single point on a slab in our DFT code, with a search for lower electronic states, 2 runs (64 to 69 atoms): 15 to 44 s each on 16 vCPUs (AMD EPYC, Intel Xeon).", "searches for saddles and their ends with a learned potential, and not DFT (69 atoms): 26 s on one shared H100.", "rev-vdW-DF2 force constants of an adsorbate by finite differences in our DFT code (69 atoms): 363 s on 16 vCPUs (AMD EPYC)."]}